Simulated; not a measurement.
{"formula": "Na2PtH8", "space_group": "C2/m", "property": "refractive index and optical absorption", "method": {"name": "r²SCAN by independent particles, moved to HSE06's gap, without excitons, local fields, phonons or spin–orbit coupling", "program": "dft", "known_error": "In our tests on 54 crystals with direct gaps over 1.2 eV, it missed the refractive index measured below the gap by 3% on average, while Abbe numbers were about a quarter too high, and absorption near the edge was often only half the measured."}, "notes": ["If p, d or f levels of Pt form a band edge, spin–orbit coupling mixes them, which can shrink the spread between polarisations.", "The onsets share the error of HSE06's gap. In our tests on nine compounds of Pd, Pt or Ir without moments, none an oxide, fluoride or chloride, HSE06 missed the measured gap by 0.3 eV on average, either way.", "Coordinates of k are in the reciprocal axes of the conventional cell.", "The remaining notes are on the crystal's structure and ground state.", "The gap in r²SCAN is typically 20 to 30% too narrow, by our tests.", "With spin–orbit coupling a gap in r²SCAN is usually too narrow, so it needn't be nearer the real one than the gap without."], "caution": "Some of these results are doubtful; see the notes after them.", "values": {"refractive_index_at_long_wavelengths": 1.83, "electronic_permittivity": 3.35, "refractive_index_at_589_nm": 1.87, "refractive_index_at_589_nm_by_polarisation": {"nearly perpendicular to the bc plane": 1.83, "along b": 1.88, "at 3° from c": 1.91}, "birefringence_at_long_wavelengths": 0.066, "birefringence_at_589_nm": 0.073, "abbe_number": 27, "onset_of_direct_absorption_at_1_per_μm_eV": 5.69, "onset_above_band_gap_eV": 0.17, "onset_of_direct_absorption_at_10_per_μm_eV": 5.76, "direct_absorption_at_589_nm_per_μm": 0, "efficiency_of_an_ideal_solar_cell_0.5_μm_thick_by_direct_absorption_percent": 0.0}, "structure": {"cell": {"a": 9.316, "b": 5.182, "c": 5.551, "beta": 125.01}, "sites": [["Na", "4i", 0.2465, 0, 0.7443], ["Pt", "2a", 0, 0, 0], ["H", "4i", 0.2068, 0, 0.2736], ["H", "4i", 0.4898, 0, 0.4246], ["H", "8j", 0.0383, 0.2222, 0.8357]], "relaxed_in": "r²SCAN", "starting_structure": "a calculated one from the Alexandria database"}, "ground_state": {"method": "r²SCAN", "program": "dft", "energy_above_hull_meV_per_atom": 51, "magnetic_order": "none"}, "notes_on_the_results": {"notes": ["Every transition is moved up by 0.70 eV, which makes the least direct gap 5.69 eV, as in HSE06. The band gap in HSE06 is 5.53 eV, and without phonons nothing is absorbed between the two.", "The transition across r²SCAN's least direct gap, at the zone-boundary point k = (0.5, 0.5, 0), is allowed: its Kane energy 2|p|²/m is 5.30 eV, as a mean over polarisations.", "Some polarisation reaches 1 per μm at 5.69 eV, and at 5.95 eV all of them do, a spread of 0.26 eV. The first polarisation lies at 19° from c and the last at 47° from a, 83° apart.", "Up to 13 eV, the mean ε₂, smoothed by 0.1 eV, has a peak of 7.3 at 6.5 eV.", "Spin–orbit coupling, which is left out, narrows the least direct gap by 0.12 eV, and may move the onsets by as much."]}, "run_times": {"this_property": ["HSE06 single point with band energies (11 atoms, 48 k-points, bands at 3 k-points): 14 s on 16 vCPUs (Intel Xeon).", "r²SCAN single point with independent-particle optics (11 atoms, 144 k-points, 55 bands, k·p interpolation between the k-points): 25 s on 4 vCPUs (Intel Xeon).", "r²SCAN single point with independent-particle optics (11 atoms, 144 k-points, 1 k-point for the optics, 24 empty bands): 8 s on 4 vCPUs (Intel Xeon).", "Together these used 5.9 vCPU-minutes."]}}